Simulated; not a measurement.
{"material": "amorphous SiO₂/largely crystalline HfO₂ with an oxide layer of 75% Lu and 25% La", "family": "dipole layers between amorphous silica and largely crystalline hafnia", "design": {"dopant": "La", "codopant": "Lu", "share": 75}, "added_cations_1e14_per_cm2": {"La": 1.81, "Lu": 5.44}, "method": "Learned potentials made this structure. NEP89 quenched the two films, and PET-MAD relaxed them, and then, with every mass set to 25 u, melted the middle of the stack at 5000 K, held it at 3200 K for 4.5 ps, cooled it to 1400 K in 9 ps and then to 100 K, and relaxed it. r²SCAN at 500 eV (PAW, Γ point, dipole correction) then relaxed it for up to 12 steps, towards 0.12 eV/Å. Atoms tagged 0 stayed where the potentials put them, and those tagged 2 moved as one body. The undoped stacks' and crystalline oxides' values were calculated beforehand in the DFT code, with the same PAW files. A threshold shift is the vacuum step of a blank, which is the same stack with a layer of HfO₂, less this stack's.", "check_against_measurements": "This method missed its check: for six elements, differences between mean shifts were 0.32 V off, where 0.25 was allowed and predicting no change gives 0.44. That supports a large change's direction, and not its size. The other quantities are unchecked. No measured shift was compared for Lu.", "limits": "There is no silicon channel, gate metal or fixed charge, and the layer was put at the interface by hand. The potentials have no explicit long-range electrostatics. PET-MAD's energies favour large dipoles more than r²SCAN's do, so it probably exaggerates differences between layers. The slab's free faces can set its gap. The melt's height is fixed by an assumed volume for each oxide, which the added thickness mostly repeats.", "note": "This is one small glass. Its step scatters from glass to glass by 0.6 to 1.2 V, depending on the layer, so only the mean of many is a prediction. A state's shares are as the DFT code divides it among the atoms, and another division would give other shares.", "zero_of_the_shifts": "The blank only adds HfO₂ to HfO₂, which should shift nothing, yet its vacuum step lies 0.26 ± 0.05 V from that of the stack with no layer, for an unknown cause. So the zero of these shifts is unsure by about that much, and those from the blank were mostly more negative than the measured ones.", "threshold_shift_of_all_cells_V": {"mean": -0.294, "standard_error": 0.073, "cells": 128, "mean_from_the_stack_with_no_layer": -0.029}, "r2SCAN": {"vacuum_step_hafnia_less_silica_eV": -1.971, "slab_gap_eV": 4.158, "highest_filled_state_shares": {"O": 0.95, "Si": 0.01, "Hf": 0.03, "La": 0.0, "Lu": 0.01}, "lowest_empty_state_shares": {"O": 0.39, "Si": 0.0, "Hf": 0.61, "La": 0.0, "Lu": 0.0}, "threshold_shift_V": 0.065, "largest_force_left_eV_per_angstrom": 0.093, "dopants": {"La": {"effective_coordination_number": 5.46, "oxygen_bond_angstrom": 2.451, "share_of_its_oxygens_on_Si": 0.67, "share_of_its_oxygens_on_Hf": 0.33}, "Lu": {"effective_coordination_number": 4.88, "oxygen_bond_angstrom": 2.183, "share_of_its_oxygens_on_Si": 0.57, "share_of_its_oxygens_on_Hf": 0.43}}, "Si_O_Si_bridges": 40, "oxygens_on_one_Si": 16, "O_O_bonds": 0}, "structure_from_the_learned_potentials": {"cell_angstrom": [10.5, 10.5, 29.0], "elements": "O O O O O Si O Si O O O O Si O Si O Si O Si O O O O Si O Si Si Si O Si O O O Si O Si Si O Si Si O O Si O O Si O Si O O O O O O O Si Si O O O O Si O O O O O O Si O O Si O Hf O O O O Hf Hf O O Hf O O Hf O O Hf O Hf O O O O O Hf O Hf O O O O O O O Hf O O O Hf Hf Hf O O Hf O Hf Hf O O O Hf Hf Hf O O O O O O Hf Hf Hf O O Hf O O O O O O Hf La O Lu Lu Lu La O O O O O Lu O O Lu O Lu O O O", "tags": "00010111010101100110000000010110111000000010110111001100010111111011110112222121121122112121222212112222122121122112121222111122211211121111121211111111111111111111", "positions_angstrom": [[1.98, 3.914, 7.77], [7.871, 2.614, 7.887], [5.545, 5.747, 6.392], [2.259, 7.685, 11.037], [4.013, 0.08, 5.811], [10.188, 4.564, 11.105], [3.214, 2.7, 9.87], [3.479, 6.796, 10.583], [9.98, 6.447, 5.01], [0.394, 3.432, 14.601], [4.756, 4.007, 8.159], [8.649, 1.859, 13.043], [0.583, 4.335, 8.499], [4.452, 7.552, 9.545], [5.573, 10.337, 11.118], [0.914, 9.46, 8.749], [7.845, 2.907, 6.272], [0.628, 3.634, 12.048], [3.194, 1.063, 9.629], [8.814, 4.104, 5.751], [8.344, 1.584, 5.437], [6.611, 7.559, 8.069], [1.002, 4.284, 5.356], [5.262, 9.753, 6.428], [1.362, 9.98, 6.235], [8.335, 0.04, 5.959], [10.143, 5.045, 5.85], [8.332, 0.91, 11.758], [5.351, 8.254, 5.804], [8.368, 6.281, 12.61], [9.182, 10.004, 11.922], [2.798, 0.661, 8.063], [1.274, 1.353, 13.438], [9.591, 9.065, 13.265], [4.652, 9.726, 12.252], [9.176, 7.733, 5.648], [5.084, 4.227, 6.59], [10.095, 8.07, 6.945], [2.203, 3.553, 6.182], [0.196, 9.522, 7.3], [6.27, 3.27, 6.022], [4.989, 9.603, 8.014], [5.665, 5.355, 11.776], [9.394, 0.018, 7.214], [8.664, 1.365, 10.213], [4.09, 4.038, 9.613], [2.123, 1.965, 5.876], [2.057, 5.332, 17.617], [6.375, 9.206, 10.229], [3.184, 5.356, 9.878], [6.756, 10.362, 6.299], [8.835, 9.25, 5.03], [2.826, 4.402, 16.498], [8.623, 7.747, 13.25], [10.26, 2.956, 8.672], [2.582, 0.539, 6.464], [6.294, 7.138, 6.521], [4.736, 0.723, 10.051], [7.734, 7.048, 5.84], [4.389, 6.378, 11.915], [8.814, 3.866, 10.467], [1.375, 2.98, 13.366], [9.729, 5.952, 11.79], [2.865, 3.448, 13.817], [2.25, 0.338, 10.74], [10.331, 5.324, 7.452], [5.391, 4.264, 10.609], [0.636, 5.066, 9.905], [8.796, 2.681, 9.269], [7.056, 6.195, 11.65], [3.7, 4.014, 5.773], [5.633, 8.479, 8.99], [6.957, 7.774, 18.258], [1.699, 7.404, 22.463], [5.196, 0.721, 23.99], [10.448, 1.034, 22.164], [5.195, 3.528, 23.928], [5.23, 2.375, 20.371], [8.699, 2.154, 22.458], [4.679, 9.136, 16.034], [7.02, 2.773, 18.169], [1.696, 0.721, 23.985], [3.469, 3.218, 19.762], [5.156, 7.448, 20.284], [5.2, 8.781, 23.936], [5.199, 7.405, 22.467], [1.696, 7.765, 20.357], [9.83, 8.251, 17.96], [3.449, 10.07, 23.562], [8.915, 0.854, 16.686], [10.45, 10.072, 23.56], [8.318, 5.142, 13.759], [3.448, 1.035, 22.17], [8.699, 5.968, 23.988], [5.194, 5.967, 23.99], [6.952, 8.813, 21.985], [1.368, 1.197, 18.324], [10.448, 6.287, 22.168], [8.61, 1.448, 18.532], [8.299, 5.847, 16.641], [1.697, 5.968, 23.983], [3.448, 6.288, 22.168], [1.695, 3.528, 23.923], [6.948, 6.289, 22.175], [5.506, 5.835, 16.506], [3.442, 3.558, 21.973], [10.446, 4.817, 23.552], [5.601, 3.318, 15.509], [10.448, 8.808, 21.982], [1.974, 9.877, 18.936], [0.057, 3.766, 19.882], [3.444, 4.818, 23.554], [5.197, 2.153, 22.461], [8.605, 2.657, 20.3], [3.233, 2.071, 18.136], [6.95, 10.071, 23.566], [10.157, 0.298, 19.343], [1.697, 2.153, 22.454], [5.136, 6.508, 18.365], [1.701, 8.779, 23.932], [8.697, 3.529, 23.926], [10.443, 3.559, 21.969], [6.674, 3.71, 19.924], [6.878, 4.29, 16.772], [0.084, 8.873, 19.76], [8.711, 7.93, 20.299], [6.946, 3.562, 21.975], [6.948, 1.039, 22.176], [8.7, 8.78, 23.94], [6.987, 5.315, 18.749], [9.413, 9.796, 14.683], [6.946, 4.818, 23.559], [6.664, 9.01, 19.881], [3.495, 8.85, 19.777], [1.36, 1.264, 16.354], [8.703, 0.722, 23.987], [8.678, 6.634, 18.458], [1.653, 2.274, 20.31], [4.761, 4.678, 19.356], [1.855, 4.512, 19.075], [10.334, 2.668, 18.24], [3.457, 8.811, 21.98], [3.109, 6.497, 18.009], [8.699, 7.407, 22.468], [4.03, 5.536, 14.684], [0.633, 8.803, 12.917], [7.157, 3.231, 13.887], [8.299, 9.348, 16.629], [10.083, 1.422, 15.01], [2.781, 9.846, 13.362], [4.475, 8.57, 17.96], [6.718, 0.762, 11.841], [6.526, 9.185, 15.647], [5.685, 4.591, 13.184], [3.728, 7.937, 14.806], [3.312, 2.333, 15.87], [7.533, 10.299, 18.662], [5.009, 10.058, 20.144], [9.796, 4.99, 15.455], [8.344, 3.379, 15.663], [0.92, 9.241, 10.714], [0.601, 5.697, 17.026], [9.516, 5.345, 19.676], [3.904, 0.318, 15.338]]}, "structure_after_r2SCAN": {"cell_angstrom": [10.5, 10.5, 29.0], "elements": "O O O O O Si O Si O O O O Si O Si O Si O Si O O O O Si O Si Si Si O Si O O O Si O Si Si O Si Si O O Si O O Si O Si O O O O O O O Si Si O O O O Si O O O O O O Si O O Si O Hf O O O O Hf Hf O O Hf O O Hf O O Hf O Hf O O O O O Hf O Hf O O O O O O O Hf O O O Hf Hf Hf O O Hf O Hf Hf O O O Hf Hf Hf O O O O O O Hf Hf Hf O O Hf O O O O O O Hf La O Lu Lu Lu La O O O O O Lu O O Lu O Lu O O O", "tags": "00010111010101100110000000010110111000000010110111001100010111111011110112222121121122112121222212112222122121122112121222111122211211121111121211111111111111111111", "positions_angstrom": [[1.98, 3.914, 7.77], [7.871, 2.614, 7.887], [5.545, 5.747, 6.392], [2.136, 7.724, 10.932], [4.013, 0.08, 5.811], [10.058, 4.611, 11.065], [3.139, 2.71, 9.857], [3.364, 6.826, 10.504], [9.98, 6.447, 5.01], [0.042, 3.463, 14.606], [4.756, 4.007, 8.159], [8.445, 1.902, 13.059], [0.583, 4.335, 8.499], [4.392, 7.556, 9.502], [5.465, 10.323, 11.122], [0.914, 9.46, 8.749], [7.845, 2.907, 6.272], [0.444, 3.684, 12.054], [3.108, 1.071, 9.634], [8.814, 4.104, 5.751], [8.344, 1.584, 5.437], [6.611, 7.559, 8.069], [1.002, 4.284, 5.356], [5.262, 9.753, 6.428], [1.362, 9.98, 6.235], [8.335, 0.04, 5.959], [10.143, 5.045, 5.85], [8.198, 0.949, 11.758], [5.351, 8.254, 5.804], [8.196, 6.278, 12.569], [8.995, 10.019, 11.96], [2.798, 0.661, 8.063], [0.977, 1.385, 13.457], [9.406, 9.053, 13.271], [4.555, 9.744, 12.285], [9.176, 7.733, 5.648], [5.084, 4.227, 6.59], [10.095, 8.07, 6.945], [2.203, 3.553, 6.182], [0.196, 9.522, 7.3], [6.27, 3.27, 6.022], [4.989, 9.603, 8.014], [5.48, 5.395, 11.788], [9.394, 0.018, 7.214], [8.643, 1.395, 10.239], [4.011, 4.048, 9.581], [2.123, 1.965, 5.876], [1.628, 5.429, 17.616], [6.297, 9.189, 10.262], [3.105, 5.381, 9.793], [6.756, 10.362, 6.299], [8.835, 9.25, 5.03], [2.48, 4.508, 16.553], [8.448, 7.727, 13.256], [10.26, 2.956, 8.672], [2.582, 0.539, 6.464], [6.294, 7.138, 6.521], [4.632, 0.695, 10.053], [7.734, 7.048, 5.84], [4.208, 6.417, 11.881], [8.715, 3.91, 10.392], [1.072, 3.012, 13.409], [9.555, 5.995, 11.73], [2.548, 3.476, 13.901], [2.134, 0.368, 10.748], [10.331, 5.324, 7.452], [5.251, 4.266, 10.654], [0.57, 5.082, 9.906], [8.783, 2.691, 9.257], [6.875, 6.219, 11.627], [3.7, 4.014, 5.773], [5.605, 8.466, 8.986], [6.429, 7.816, 18.265], [1.123, 7.512, 22.455], [4.62, 0.829, 23.982], [9.872, 1.142, 22.156], [4.619, 3.636, 23.92], [4.672, 2.446, 20.374], [8.124, 2.262, 22.45], [4.304, 9.188, 16.037], [6.498, 2.811, 18.143], [1.12, 0.829, 23.977], [2.927, 3.322, 19.774], [4.618, 7.514, 20.282], [4.624, 8.889, 23.928], [4.624, 7.513, 22.459], [1.125, 7.854, 20.364], [9.325, 8.289, 17.974], [2.874, 10.177, 23.554], [8.484, 0.883, 16.642], [9.874, 10.179, 23.552], [8.11, 5.112, 13.684], [2.872, 1.143, 22.162], [8.123, 6.076, 23.98], [4.618, 6.075, 23.982], [6.377, 8.921, 21.977], [0.883, 1.268, 18.324], [9.872, 6.395, 22.16], [8.1, 1.506, 18.466], [7.862, 5.885, 16.652], [1.121, 6.075, 23.975], [2.872, 6.396, 22.16], [1.119, 3.636, 23.915], [6.372, 6.397, 22.167], [5.055, 5.886, 16.512], [2.866, 3.665, 21.965], [9.87, 4.925, 23.544], [5.176, 3.336, 15.504], [9.872, 8.916, 21.974], [1.436, 9.933, 18.915], [-0.482, 3.818, 19.858], [2.868, 4.926, 23.546], [4.621, 2.261, 22.453], [8.063, 2.717, 20.274], [2.75, 2.142, 18.176], [6.374, 10.179, 23.558], [9.645, 0.392, 19.329], [1.121, 2.261, 22.446], [4.654, 6.554, 18.371], [1.126, 8.887, 23.924], [8.121, 3.637, 23.918], [9.867, 3.667, 21.961], [6.134, 3.736, 19.907], [6.42, 4.335, 16.762], [-0.466, 8.968, 19.76], [8.153, 8.009, 20.301], [6.37, 3.67, 21.967], [6.373, 1.146, 22.168], [8.124, 8.888, 23.932], [6.49, 5.345, 18.751], [9.168, 9.782, 14.688], [6.371, 4.926, 23.551], [6.098, 9.1, 19.853], [2.94, 8.868, 19.729], [0.968, 1.324, 16.371], [8.127, 0.83, 23.979], [8.141, 6.7, 18.479], [1.104, 2.365, 20.306], [4.256, 4.747, 19.379], [1.33, 4.577, 19.041], [9.82, 2.74, 18.201], [2.881, 8.919, 21.972], [2.618, 6.62, 18.116], [8.124, 7.515, 22.46], [3.681, 5.592, 14.631], [0.453, 8.791, 12.94], [6.844, 3.216, 13.879], [7.924, 9.372, 16.568], [9.761, 1.432, 15.01], [2.6, 9.951, 13.298], [4.02, 8.645, 17.95], [6.586, 0.819, 11.789], [6.147, 9.247, 15.612], [5.455, 4.674, 13.224], [3.388, 8.001, 14.788], [2.969, 2.404, 15.934], [7.046, 10.352, 18.648], [4.432, 10.11, 20.125], [9.401, 5.003, 15.484], [7.92, 3.417, 15.683], [0.761, 9.264, 10.701], [0.222, 5.814, 16.947], [9.041, 5.43, 19.662], [3.536, 0.372, 15.351]]}, "run_times": ["melt and quench of 2 cells with the learned potential PET-MAD, 64 runs (164 atoms): 2,063 to 4,478 s each on 4 vCPUs (AMD EPYC, Intel Xeon).", "r²SCAN relaxation, 128 runs (164 atoms): 134 to 1,118 s each on 16 vCPUs (AMD EPYC, Intel Xeon).", "HSE06 single point, 4 runs (164 atoms): 460 to 933 s each on 16 vCPUs (AMD EPYC, Intel Xeon)."]}